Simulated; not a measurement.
{"formula": "PdAg2Zn3", "space_group": "P4/mmm", "property": "electric field gradients and quadrupole couplings", "method": {"name": "r²SCAN", "program": "our DFT code", "known_error": "In our tests on 74 crystals, 83 quadrupole couplings of various elements lay typically 10% from the measured ones, and within 25% four times in five, though small ones can be far off."}, "notes": ["The gradients are for atoms at rest. Vzz is the tensor's principal value of largest size. A coupling is the size of eQVzz/h, for the isotope's tabulated quadrupole moment Q (Stone, IAEA, INDC(NDS)-0833, 2021). A site's number counts its element's sites in the structure's order.", "The gradient at Pd is what is left of large parts that cancel. In our repeats of gradients over 0.3 × 10²¹ V/m² that passed our other checks, our DFT code's and VASP's sizes differed by over a quarter at 3 of 36 sites of Pd and 12 of 55 of Pt."], "caution": "Some of these results are doubtful; see the notes after them.", "values": {"sites": {"Pd": {"Vzz_1e21_V_per_m2": 2.2, "asymmetry": 0.0, "isotope": "105Pd", "quadrupole_coupling_size_MHz": 35.1, "highest_NQR_line_MHz": 10.5}, "Ag": {"Vzz_1e21_V_per_m2": 0.71, "asymmetry": 0.0}, "Zn1": {"Vzz_1e21_V_per_m2": -0.8, "asymmetry": 0.0, "Vzz_axis": "along c", "isotope": "67Zn", "quadrupole_coupling_size_MHz": 2.36, "highest_NQR_line_MHz": 0.707}, "Zn2": {"Vzz_1e21_V_per_m2": 0.68, "asymmetry": 0.0, "Vzz_axis": "along c", "isotope": "67Zn", "quadrupole_coupling_size_MHz": 2.0, "highest_NQR_line_MHz": 0.6}}}, "structure": {"cell": {"a": 3.047, "c": 9.703}, "sites": [["Pd", "1a", 0, 0, 0], ["Ag", "2g", 0, 0, 0.3262], ["Zn", "1d", 0.5, 0.5, 0.5], ["Zn", "2h", 0.5, 0.5, 0.1526]], "relaxed_in": "r²SCAN", "starting_structure": "a calculated one from the Alexandria database"}, "ground_state": {"method": "r²SCAN", "program": "our DFT code", "energy_above_hull_meV_per_atom": 37, "magnetic_order": "none"}, "notes_on_the_results": {"notes": ["At Pd and Ag, a coarser mesh of k-points may change the gradient by up to a quarter, or by 0.04 × 10²¹ V/m² where it is small."]}, "run_times": {"this_property": ["Our DFT code, r²SCAN single point with electric field gradients (6 atoms, 4,332 k-points): 12 s on 16 vCPUs (AMD EPYC).", "Our DFT code, r²SCAN single point with electric field gradients (6 atoms, 2,048 k-points): 20 s on 4 vCPUs (AMD EPYC).", "Together these used 4.5 vCPU-minutes."]}}